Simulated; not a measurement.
{"formula": "TiGeO4", "space_group": "I-4m2", "property": "electric field gradients and quadrupole couplings", "method": {"name": "r²SCAN", "program": "dft", "known_error": "In our tests on 74 crystals, 83 quadrupole couplings of various elements lay typically 10% from the measured ones, and within 25% four times in five, though small ones can be far off."}, "notes": ["The gradients are for atoms at rest. Vzz is the tensor's principal value of largest size. A coupling is the size of eQVzz/h, for the isotope's tabulated quadrupole moment Q (Stone, IAEA, INDC(NDS)-0833, 2021). A site's number counts its element's sites in the structure's order.", "The remaining notes are on the crystal's structure and ground state.", "The gap in r²SCAN is typically 20 to 30% too narrow, by our tests."], "structure": {"cell": {"a": 3.702, "c": 9.611}, "sites": [["Ti", "2a", 0, 0, 0], ["Ge", "2c", 0, 0.5, 0.25], ["O", "4e", 0, 0, 0.2089], ["O", "4f", 0, 0.5, 0.0539]], "relaxed_in": "r²SCAN", "starting_structure": "a calculated one from the Alexandria database"}, "values": {"sites": {"Ti": {"Vzz_1e21_V_per_m2": 0.43, "asymmetry": 0.0, "Vzz_axis": "along c (towards a neighbouring O)", "isotope": "49Ti", "quadrupole_coupling_size_MHz": 2.58, "highest_NQR_line_MHz": 0.552}, "Ge": {"Vzz_1e21_V_per_m2": -0.8, "asymmetry": 0.0, "isotope": "73Ge", "quadrupole_coupling_size_MHz": 3.81, "highest_NQR_line_MHz": 0.635}, "O1": {"Vzz_1e21_V_per_m2": 8.22, "asymmetry": 0.73, "isotope": "17O", "quadrupole_coupling_size_MHz": 5.09, "highest_NQR_line_MHz": 1.41}, "O2": {"Vzz_1e21_V_per_m2": -4.95, "asymmetry": 0.35, "isotope": "17O", "quadrupole_coupling_size_MHz": 3.06, "highest_NQR_line_MHz": 0.897}}}, "ground_state": {"method": "r²SCAN", "program": "dft", "energy_above_hull_meV_per_atom": 57, "magnetic_order": "none"}, "run_times": {"this_property": ["r²SCAN single point with electric field gradients (6 atoms, 576 k-points): 8 s on 4 vCPUs (AMD EPYC)."]}}